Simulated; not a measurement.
{"formula": "ZrSnO3", "space_group": "R-3", "property": "electric field gradients and quadrupole couplings", "method": {"name": "r²SCAN+rVV10", "program": "dft", "known_error": "In our tests on 74 crystals, 83 quadrupole couplings of various elements lay typically 10% from the measured ones, and within 25% four times in five, though small ones can be far off."}, "notes": ["The gradients are for atoms at rest. Vzz is the tensor's principal value of largest size. A coupling is the size of eQVzz/h, for the isotope's tabulated quadrupole moment Q (Stone, IAEA, INDC(NDS)-0833, 2021).", "Spin–orbit coupling is left out, which can move the gradients at and beside Sn. In our tests it moved some heavy elements' by next to nothing, and Bi's in Bi₂Se₃ by over half.", "The remaining notes are on the crystal's structure and ground state.", "The gap in r²SCAN+rVV10 is typically 20 to 30% too narrow, by our tests."], "structure": {"cell": {"a": 5.425, "c": 20.283}, "sites": [["Zr", "6c", 0, 0, 0.1677], ["Sn", "6c", 0, 0, 0.392], ["O", "18f", 0.0017, 0.3425, 0.5542]], "relaxed_in": "r²SCAN+rVV10", "starting_structure": "a calculated one from the Alexandria database"}, "values": {"sites": {"Zr": {"Vzz_1e21_V_per_m2": 6.13, "asymmetry": 0.0, "isotope": "91Zr", "quadrupole_coupling_size_MHz": 26.1, "highest_NQR_line_MHz": 7.83}, "Sn": {"Vzz_1e21_V_per_m2": -18.3, "asymmetry": 0.0}, "O": {"Vzz_1e21_V_per_m2": 4.98, "asymmetry": 0.15, "Vzz_axis": "towards a neighbouring Sn", "isotope": "17O", "quadrupole_coupling_size_MHz": 3.08, "highest_NQR_line_MHz": 0.92}}}, "ground_state": {"method": "r²SCAN+rVV10", "program": "dft", "energy_above_hull_meV_per_atom": 165, "magnetic_order": "none"}, "notes_on_the_results": {"notes": ["By Löwdin's projections, O's p orbital along the axis of Vzz holds 1.58 electrons, and the two across it 1.72 each on average. These counts move charge from anions to cations, so they compare only between sites with like neighbours, and to about 0.03 electron. In our tests an imbalance of under 0.2 electron followed the gradient poorly."]}, "run_times": {"this_property": ["r²SCAN+rVV10 single point with electric field gradients (10 atoms, 245 k-points): 14 s on 4 vCPUs (AMD EPYC).", "r²SCAN+rVV10 single point (10 atoms, 245 k-points): 15 s on 4 vCPUs (AMD EPYC).", "Together these used 1.9 vCPU-minutes."]}}